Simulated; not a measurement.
{"formula": "Y12Ru6Bi", "space_group": "Im-3", "property": "Mössbauer parameters", "of": {"nucleus": "99Ru"}, "method": {"name": "r²SCAN", "program": "dft", "known_error": "In our tests its isomer shifts missed 11 measured ones by 0.06 mm/s on average, of a range of 1.9."}, "notes": ["The parameters are for atoms at rest. Velocities are for the γ ray of 89.4 keV. The coupling is eQVzz, for the excited level's tabulated quadrupole moment Q of +231 mb (Stone, IAEA, INDC(NDS)-0833, 2021).", "The hyperfine field rests on the calculated magnetic order, leaves out its orbital and dipolar parts, which can be as large, and isn't given as a value. In our tests on two oxides, with parallel spins, it was 0.9 and 2.9 times the measured one.", "The isomer shift is against Ru metal, from the density at the nucleus by a straight line that is fitted to the measured shifts of 11 sites. Four of those are complex ions, which we calculated in salts of our own choice. We haven't compared this nucleus's calculated couplings with measured ones.", "Spin–orbit coupling is left out, which can move the gradients at and beside Bi. In our tests it moved some heavy elements' by next to nothing, and Bi's in Bi₂Se₃ by over half.", "The gradients are those of the magnetic state, whose order, uneven filling of the orbitals or slight distortion can give a site a gradient or an asymmetry that the structure's symmetry forbids."], "caution": "The crystal's structure or ground state is in some doubt; see the notes after the results.", "values": {"sites": {"Ru": {"isomer_shift_mm_per_s": 0.13, "quadrupole_coupling_mm_per_s": 0.95, "Vzz_1e21_V_per_m2": 12.2, "asymmetry": 0.51, "Vzz_axis": "along ⟨100⟩ (towards a neighbouring Ru)", "contact_hyperfine_field_T": null}}}, "structure": {"cell": {"a": 9.899}, "sites": [["Y", "24g", 0, 0.1966, 0.2998], ["Ru", "12e", 0.1211, 0, 0.5], ["Bi", "2a", 0, 0, 0]], "relaxed_in": "r²SCAN", "starting_structure": "a calculated one from the Alexandria database"}, "ground_state": {"method": "r²SCAN", "program": "dft", "energy_above_hull_meV_per_atom": 69, "magnetic_order": "ferromagnetic", "kind_of_order_is_decided_in_this_method": false}, "notes_on_the_results": {"notes": ["At Ru the calculation gives a contact hyperfine field of +1.0 T, counted as positive along the crystal's net spin moment.", "By Löwdin's projections, Ru's d orbitals hold 7.54 electrons, and dxy + dx²−y² − (dxz + dyz)/2 − dz² is +0.22, with z along the axis of Vzz. These counts move charge from anions to cations, so they compare only between sites with like neighbours, and to about 0.03 electron. A positive imbalance makes Vzz more positive, but uneven p orbitals, which aren't counted, often outweigh it.", "The remaining notes are on the crystal's structure and ground state.", "The magnetic order is undecided, since the lowest states are too close to rank with confidence. DFT often gives a metal weak moments that the real one lacks, so this one's may not be real."]}, "run_times": {"this_property": ["r²SCAN single point with electric field gradients, 2 runs (19 atoms, spin-polarised): 51 s (6×6×6 k-mesh) and 79 s (8×8×8 k-mesh) on 16 vCPUs (Intel Xeon).", "r²SCAN single point (19 atoms, 6×6×6 k-mesh, spin-polarised): 48 s on 16 vCPUs (Intel Xeon).", "Together these used 47 vCPU-minutes."]}}